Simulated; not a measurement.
{"formula": "Al2BiAs", "space_group": "I-42d", "property": "refractive index and optical absorption", "method": {"name": "r²SCAN with spin–orbit coupling, by independent particles, with the shift that would give HSE06's gap without the coupling, and without excitons, local fields or phonons", "program": "dft", "known_error": "In our tests it missed 15 measured gaps of compounds of Tl, Pb or Bi by 0.4 eV on average, mostly too low, and eight refractive indices were 4% too high."}, "notes": ["Each transition is smeared by 0.1 eV, which limits how well an onset is placed.", "The remaining notes are on the crystal's structure and ground state.", "Without spin–orbit coupling, the gap in r²SCAN+rVV10 of a compound of Pb, Bi or Po can be far wider than the real one, as it is in PbTe and Bi₂Te₃.", "With spin–orbit coupling a gap in r²SCAN+rVV10 is usually too narrow, so it needn't be nearer the real one than the gap without."], "caution": "Some of these results are doubtful; see the notes after them.", "structure": {"cell": {"a": 6.004, "c": 11.914}, "sites": [["Al", "8d", 0.2852, 0.25, 0.125], ["Bi", "4a", 0, 0, 0], ["As", "4b", 0, 0, 0.5]], "relaxed_in": "r²SCAN+rVV10", "starting_structure": "a calculated one from the Alexandria database"}, "values": {"refractive_index_at_long_wavelengths": 3.33, "electronic_permittivity": 11.1, "refractive_index_at_589_nm": 4.19, "refractive_index_at_589_nm_by_polarisation": {"across c": 4.18, "along c": 4.21}, "birefringence_at_long_wavelengths": 0.013, "birefringence_at_589_nm": 0.035, "abbe_number": null, "onset_of_direct_absorption_at_1_per_μm_eV": 1.27, "onset_above_band_gap_eV": 0.17, "onset_of_direct_absorption_at_10_per_μm_eV": 2.23, "direct_absorption_at_589_nm_per_μm": 5.5, "efficiency_of_an_ideal_solar_cell_0.5_μm_thick_by_direct_absorption_percent": 27.1}, "ground_state": {"method": "r²SCAN+rVV10", "program": "dft", "energy_above_hull_meV_per_atom": 44, "magnetic_order": "none"}, "notes_on_the_results": {"notes": ["Every transition is moved up by 0.18 eV, which without the coupling would make the least direct gap 1.40 eV, as in HSE06. The coupling narrows r²SCAN's least direct gap by 0.30 eV, to 0.92 eV, which the shift makes 1.10 eV. It narrows r²SCAN's band gap by 0.30 eV, and the same change turns the 1.40 eV in HSE06 into 1.10 eV.", "The absorption at 589 nm is rough: near that height above the edge, a sum on this k-mesh without the coupling is up to 20% off the converged absorption. The absorption that is given below without the coupling is the converged one.", "The polarisations' onsets lie close together: their spread, from where one reaches 1 per μm to where all do, is 0.08 eV.", "Up to 8 eV, the mean ε₂, smoothed, has a peak of 19 at 3.8 eV.", "Light of 589 nm lies above the direct gap, so the index there is the real part of a complex one, which we haven't tested and which can change fast with the wavelength. The mean index rises by 0.2285 from 656 to 486 nm, for an Abbe number of 14.0, which doesn't count, since the crystal absorbs at or near those wavelengths.", "Sunlight (AM1.5G) offers 44.3 mA/cm² above the band gap of 1.10 eV, of which a film 500 nm thick on a mirror, with no reflection at its front, absorbs 36.7. With only the radiative loss of a perfect absorber with that gap, a film's efficiency would be 27.1%.", "Without the coupling, by the same functional and shift, absorption would reach 1 per μm at 1.56 eV, which is 0.16 eV above its band gap of 1.40 eV; the spread between polarisations would be 0.11 eV; at 589 nm the absorption would be 3.7 per μm and the index 3.95; a film's efficiency would be 27.4%."]}, "run_times": {"this_property": ["r²SCAN single point, 2 runs (8 atoms): 6 s (75 k-points) and 10 s (200 k-points) on 4 vCPUs (Intel Xeon).", "r²SCAN single point with band energies, 3 runs (8 atoms, 75 k-points): from 7 s (bands at 6 k-points) to 11 s (bands at 49 k-points) on 4 vCPUs (Intel Xeon), summing to 27 s.", "HSE06 single point with band energies (8 atoms, 75 k-points, bands at 4 k-points): 27 s on 16 vCPUs (AMD EPYC).", "r²SCAN+SOC single point with band energies (8 atoms, 75 k-points, with a search for the band edges over many further k-points): 9 s on 16 vCPUs (AMD EPYC).", "r²SCAN+SOC single point with independent-particle optics (8 atoms, 147 k-points, 9,408-point k-mesh for the optics, 78 empty bands): 50 min on 16 vCPUs (AMD EPYC).", "r²SCAN single point with independent-particle optics (8 atoms, 147 k-points, 9,408-point k-mesh for the optics, 39 empty bands): 2.8 min on 16 vCPUs (AMD EPYC).", "r²SCAN single point with independent-particle optics (8 atoms, 75 k-points, 39 empty bands): 56 s on 4 vCPUs (AMD EPYC).", "Together these used 14 vCPU-hours."]}}